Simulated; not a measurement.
{"formula": "Zn2SnSiP4", "space_group": "I-4", "property": "point defect", "of": {"defect": "Sb on Sn's site"}, "method": {"name": "r²SCAN supercell at one k-point, searched from several starting structures in PBEsol, corrected for its size, and set against HSE06's band edges", "program": "VASP 6.6.1, with our DFT code for the band edges and the permittivity, and pydefect 0.10.1 for the correction", "known_error": "Twenty donors' levels were 0.15 eV from measured ones on average, but the seven deeper than 0.1 eV were 0.4 off and the worst 1.4; formation energies were 0.5 eV off for Schottky and Frenkel pairs, nearly all in halides, and a like calculation of neutral oxygen vacancies was 0.8 eV off."}, "notes": ["Charges from +1 to −1 were calculated, in a supercell of 48 atoms whose images lie 10.3 Å apart. There, at one mean-value k-point, away from Γ, VASP relaxed eleven defect structures with PBEsol, and then, with r²SCAN, the best at each charge that the defect held. A relaxation stops, often at its first step in the second functional, once it is predicted to gain under 4 meV more in the first or 8 meV in the second, and that gain is counted. One that runs out of steps may have up to 50 meV left. The size correction (after Kumagai and Oba) uses a static permittivity of 12.1.", "Only the nearest neighbours are listed, so longer bonds may be left out.", "The remaining notes are on the crystal's structure and ground state.", "The gap in r²SCAN is typically 20 to 30% too narrow, by our tests."], "caution": "Some of these results are doubtful; see the notes after them.", "structure": {"cell": {"a": 5.512, "c": 10.9}, "sites": [["Zn", "2a", 0, 0, 0], ["Zn", "2c", 0, 0.5, 0.25], ["Sn", "2b", 0, 0, 0.5], ["Si", "2d", 0, 0.5, 0.75], ["P", "8g", 0.2284, 0.2482, 0.8667]], "relaxed_in": "r²SCAN", "starting_structure": "a calculated one from the Open Quantum Materials Database"}, "values": {"host_band_gap_eV": 1.95, "stable_charges": [1, 0, -1], "transition_levels": [{"charges": "+1/0", "above_valence_band_eV": 1.4, "below_conduction_band_eV": 0.55}, {"charges": "0/-1", "above_valence_band_eV": 1.77, "below_conduction_band_eV": 0.18}], "formation_energy_with_fermi_level_at_valence_band_top_eV": {"+1": 0.1, "0": 1.5, "-1": 3.28}, "formation_energy_with_fermi_level_in_mid_gap_eV": 1.07, "growth_for_these_energies": {"favours_the_defect": "most", "chemical_potentials_from_elements_at_0_K_eV": {"Sb": 0.0, "Sn": -0.1}, "in_equilibrium_with": ["the phases into which the crystal would decompose, in its place", "elemental Sb", "solid ZnSnP₂ from the Materials Project", "solid ZnP₂ from the Materials Project"]}, "unpaired_electrons": {"+1": 0, "0": 1, "-1": 0}, "capture_of_a_carrier": {"charge_before": 0, "captures": "hole", "zero_phonon_line_eV": 1.4, "relaxation_energy_eV": 0.23, "mean_phonon_energy_meV": 36, "huang_rhys_factor": 6.4, "classical_barrier_to_nonradiative_capture_eV": 1.5, "emission_peak_if_radiative_eV": 1.17, "emission_width_at_300_K_eV": 0.28}}, "ground_state": {"method": "r²SCAN", "program": "our DFT code", "energy_above_hull_meV_per_atom": 9, "magnetic_order": "none"}, "notes_on_the_results": {"notes": ["Aligned by the mean electrostatic potential, HSE06's valence-band top lies 0.30 eV below r²SCAN's, and its conduction-band bottom 0.17 eV above r²SCAN's, whose gap is 1.48 eV with the supercell's settings. These values leave out spin–orbit coupling, which narrows the ground state's gap by 0.02 eV. Unless it is said below, a deep level stays put while those edges move, so its depth changes by that edge's shift.", "At a charge of +1, it has 4 P at 2.51 Å, where Sn had 4 P at 2.51 Å. At a charge of 0, with one unpaired electron and 74% of the atoms' spin on three P and one Sb, it has 4 P at 2.56 to 2.60 Å, where Sn had 4 P at 2.51 Å. At a charge of −1, it has 4 P at 2.62 to 2.71 Å, where Sn had 4 P at 2.51 Å, and lies 0.3 Å off the site.", "These energies put the crystal 9 meV per atom above its competing phases of other formulas, which is within the functional's error, so it is taken as level with them, which narrows the chemical potentials' range or fixes them.", "At a charge of 0 the defect can capture a hole from the valence-band top, which frees 1.40 eV. The atoms then move, by 1.9 amu^½ Å in mass-weighted distance, and give 0.23 eV to phonons, so the emission peaks at 1.17 eV. Of that relaxation, 0.03 eV is the correction for the cell's size, mostly for the ions' polarisation beyond it. The motion and its forces are only those within the cell. By the forces that set off that motion, the phonons' mean energy is 36 meV, and so the Huang–Rhys factor is 6.4. That makes the band 0.21 eV wide at half its height in the cold, and 0.28 eV at 300 K. The two states' parabolas cross 1.5 eV up, which is the classical barrier to capture without light. Any error in HSE06's gap passes into these energies. Stiff modes rule the phonons' mean energy, so the Huang–Rhys factor is a lower bound. In our tests in GaN, this method's emission peaks were 0.15 to 0.9 eV too low.", "These further numbers aren't settled. At a charge of 0 the search for a trapped electron found one that is bound by 0.57 eV, but only 22% of it lies on its leading atom. The distortion that traps the electron costs 0.23 eV, so that its light would peak at 1.15 eV."]}, "run_times": {"this_property": ["Our DFT code, r²SCAN single point (8 atoms, 4×4×4 k-mesh): 6 s on 4 vCPUs (Intel Xeon 6975P-C).", "Our DFT code, HSE06 single point with band energies (8 atoms, 5×5×5 k-mesh, bands at 6 k-points): 51 s on 16 vCPUs (AMD EPYC).", "Our DFT code, r²SCAN single point with band energies (8 atoms, 128 k-points, bands at 4 k-points): 5 s on 4 vCPUs (Intel Xeon 6975P-C).", "Our DFT code, r²SCAN DFPT Γ-point phonons, permittivity and Born charges with their ground state (8 atoms, 5×5×5 k-mesh, further k-points of its own for the field's response): 18 s on 16 vCPUs (AMD EPYC).", "pydefect, finite-size charge corrections, 16 runs: 2 to 3 s each on 4 vCPUs (AMD EPYC), summing to 36 s.", "Its runs, timed or not, include those on the perfect crystal, and any on an element, but not those behind its hull of competing phases."]}}